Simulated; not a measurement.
{"formula": "Ba2LaCu3O6", "space_group": "P4/mmm", "property": "relaxed structure and formation energy", "method": {"name": "r²SCAN", "program": "dft", "known_error": "On oxides and halides in our tests, it missed measured formation enthalpies by 0.07 eV per atom and volumes by 1% on average. Its competing phases and elements may have used one too. Put on one zero, their energies agreed within 0.13 meV per atom in nine of ten, but about one magnetic run in fifty ended in another state."}, "notes": ["A learned potential took the relaxation's first steps, and DFT finished it. No distortion of lower symmetry was looked for, except any that an order of spins or orbitals brings, so the crystal may be unstable against one.", "The hull is built from a list of measured and predicted phases of these elements, in the same method. Most of those were relaxed by a learned potential and then loosely by DFT, which in a few left the potential's cell as it was.", "In our tests the cohesive energies of 22 transition metals missed by 0.4 eV per atom on average, and a compound carries its elements' errors in proportion.", "A label such as Cu1 counts that element's sites, in the structure's order.", "The formation energy is relative to bcc Ba, double hcp La, fcc Cu and O₂ molecules.", "Our list of phases has no other structure of this formula, so none was compared.", "The relaxed crystal is itself among the listed phases, one from the Materials Project.", "r²SCAN binds monovalent Cu in oxides too weakly against divalent Cu and the metal, by about 0.1 eV for each Cu atom in our test against measurement. So it makes Cu₂O unstable against CuO and Cu, though the real one is stable.", "Without a U, r²SCAN can turn an insulating oxide or halide with moments into a metal.", "r²SCAN can give a metal moments that are too large, or that the real one lacks, and can choose the wrong order."], "caution": "Some of these results are doubtful; see the notes after them.", "structure": {"cell": {"a": 3.908, "c": 11.96}, "sites": [["Ba", "2g", 0, 0, 0.3105], ["La", "1a", 0, 0, 0], ["Cu", "1d", 0.5, 0.5, 0.5], ["Cu", "2h", 0.5, 0.5, 0.1491], ["O", "2h", 0.5, 0.5, 0.3499], ["O", "4i", 0, 0.5, 0.1329]], "relaxed_in": "r²SCAN", "before_relaxation": {"source": "a calculated one from the Materials Project", "space_group": "P4/mmm", "cell": {"a": 3.954, "c": 12.052}, "sites": [["Ba", "2g", 0, 0, 0.3088], ["La", "1a", 0, 0, 0], ["Cu", "1d", 0.5, 0.5, 0.5], ["Cu", "2h", 0.5, 0.5, 0.1489], ["O", "2h", 0.5, 0.5, 0.3499], ["O", "4i", 0, 0.5, 0.1317]]}}, "values": {"formation_energy_eV_per_atom": -2.102, "energy_above_hull_meV_per_atom": 0, "cohesive_energy_eV_per_atom": 5.16, "band_gap_eV": 0.0, "states_at_fermi_level_per_eV_per_atom": 0.14, "unenhanced_sommerfeld_coefficient_mJ_per_K2_per_mol_of_atoms": 0.33, "density_g_per_cm3": 6.37, "volume_Å3_per_atom": 15.22, "magnetic_order": "antiferromagnetic", "kind_of_order_is_decided_in_this_method": true, "net_moment_μB_per_formula_unit": 0.0, "dimensions_of_bonding": 3, "is_polar": false, "nearest_neighbours_Å": {"Cu–O": 1.8, "La–O": 2.52, "Ba–O": 2.8}, "neighbours": {"Ba": "8 O (4 at 2.80 and 4 at 2.89 Å)", "La": "8 O at 2.52 Å [LaO₈ cube]", "Cu1": "2 O at 1.80 Å (180° apart)", "Cu2": "5 O (4 at 1.96 and 1 at 2.40 Å) [CuO₅ square pyramid]", "O1": "2 Cu at 1.80 and 2.40 Å (180° apart) and 4 Ba at 2.80 Å", "O2": "2 Cu at 1.96 Å (169° apart), 2 La at 2.52 Å and 2 Ba at 2.89 Å"}, "shortest_distances_of_other_pairs_Å": {"La–Cu": 3.29, "Ba–Cu": 3.37, "Cu–Cu": 3.57, "Ba–La": 3.71, "Ba–Ba": 3.91, "La–La": 3.91}, "lowest_mixture_of_other_formulas": [{"formula": "Ba4La2Cu6O13", "space_group": "Fmmm", "share_of_atoms": 0.521, "formation_energy_eV_per_atom": -2.064, "structure_is_from": "the Materials Project"}, {"formula": "BaCu2O2", "space_group": "I4_1/amd", "share_of_atoms": 0.208, "formation_energy_eV_per_atom": -1.495, "structure_is_from": "the Materials Project"}, {"formula": "BaLa2CuO5", "space_group": "P4/mbm", "share_of_atoms": 0.188, "formation_energy_eV_per_atom": -2.884, "structure_is_from": "our own calculations"}, {"formula": "BaCuO2", "space_group": "Cmcm", "share_of_atoms": 0.083, "formation_energy_eV_per_atom": -1.864, "structure_is_from": "the Materials Project"}], "energy_above_that_mixture_meV_per_atom": -19}, "notes_on_the_results": {"notes": ["The states at the Fermi level are averaged over about 0.1 eV. Its bands overlap so little that this average may be what gives it most of them, so they and the Sommerfeld coefficient are only rough.", "Through its 8 O, Ba shares faces with 4 Ba, 1 La and 4 Cu, and corners with 4 Ba, 4 La and 4 Cu. Through its 8 O, La shares faces with 2 Ba, edges with 4 La and 8 Cu, and corners with 8 Ba. Through its 2 O, Cu1 shares corners with 8 Ba and 2 Cu (Cu–O–Cu 180°). Through its 5 O, Cu2 shares faces with 4 Ba, edges with 4 La, and corners with 5 Cu (Cu–O–Cu 169 to 180°).", "Any gap is under 0.05 eV, as the valence and conduction bands touch or nearly do. They are at most 0.03 eV apart."]}, "run_times": {"relaxation_and_ground_state": ["r²SCAN single point, 14 runs: from 12 s (12 atoms, 144 k-points, light settings) to 40 s (24 atoms, 72 k-points, spin-polarised, light settings) on 4 vCPUs (AMD EPYC), summing to 6.1 min.", "r²SCAN single point, 6 runs (spin-polarised): from 12 s (24 atoms, 72 k-points, light settings) to 29 s (24 atoms, 256 k-points) on 16 vCPUs (AMD EPYC), summing to 2.1 min.", "r²SCAN relaxation, 3 runs (spin-polarised, 6 steps): from 20 s (12 atoms, 196 k-points) to 55 s (24 atoms, 256 k-points) on 16 vCPUs (AMD EPYC), summing to 99 s.", "r²SCAN single point with band energies, 3 runs (24 atoms, 256 k-points, spin-polarised): from 32 s (bands at 12 k-points) to 89 s (bands at 214 k-points) on 16 vCPUs (AMD EPYC), summing to 2.9 min.", "Together these used 2.2 vCPU-hours."]}}